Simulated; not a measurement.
{"formula": "Cs4NiAs2", "space_group": "R-3m", "property": "magnetic ordering temperature, exchange couplings and magnons", "method": {"name": "r²SCAN+rVV10 fit to collinear orders' energies, with a classical Monte Carlo", "program": "The DFT code and UppASD 6.0.2", "known_error": "On insulators in our tests, it came within a quarter of the measured ordering temperature for 8 of 17, and was mostly too high."}, "notes": ["These values belong to the calculated collinear order, which may well not be the real one, and another order would have others.", "The couplings are from the energies of collinear orders, with the relaxed crystal held. 10 runs were made, in cells of up to 28 atoms. The k-meshes have 18 to 49 points.", "The model leaves out anisotropy, which can hold a collinear order against a small gain.", "The Curie–Weiss temperature is much rougher than an ordering temperature, and can have the wrong sign where couplings compete.", "A coupling's neighbours are the number of such pairs that an atom of its first site has, on average.", "With the same couplings, quantum spins S would have mean-field and Curie–Weiss temperatures (S + 1)/S times as large as these classical ones.", "For Cr, Mn, Fe and Ni, r²SCAN's couplings are about 1.2 to 2.2 times too strong (judging by Alaei et al., arXiv:2504.15764). Classical spins order too low, which partly hides that in the temperature.", "The remaining notes are on the crystal's structure and ground state.", "Without a U, the gap in r²SCAN+rVV10 of a compound with moments on an open d shell can be several times too narrow.", "r²SCAN+rVV10 can choose the wrong magnetic order, or give one to a crystal that really has none."], "caution": "Some of these results are doubtful; see the notes after them.", "structure": {"cell": {"a": 6.091, "c": 27.974}, "sites": [["Cs", "6c", 0, 0, 0.2101], ["Cs", "6c", 0, 0, 0.3678], ["Ni", "3a", 0, 0, 0], ["As", "6c", 0, 0, 0.0793]], "relaxed_in": "r²SCAN+rVV10", "starting_structure": "a guess, made by putting other elements into a known structure and scaling its cell"}, "values": {"neel_temperature_K": null, "mean_field_temperature_K": null, "curie_weiss_temperature_K": -41, "model_keeps_the_order": false, "magnon_bandwidth_meV": null, "mean_spins_with_what_they_induce_μB": {"Ni": 2.0}, "chief_couplings": [{"pair": "Ni–Ni", "distance_Å": 6.09, "neighbours": 6, "spins": "67% opposed", "J_meV": -1.31}, {"pair": "Ni–Ni", "distance_Å": 9.97, "neighbours": 6, "spins": "67% opposed", "J_meV": -0.45}]}, "ground_state": {"method": "r²SCAN+rVV10", "program": "dft", "energy_above_hull_meV_per_atom": 20, "magnetic_order": "antiferromagnetic"}, "notes_on_the_results": {"notes": ["They are fitted to E = −Σ J e·e over pairs of unit vectors, so a positive J favours parallel spins. There are 2 couplings, out to 10.0 Å, which take in those of longer bonds. The fit misses the energies by 0.08 meV per spin, where those energies span 7.1 meV per spin. So large a misfit could hide weak couplings that matter, so the results are rough.", "All of one atom's couplings add up to: Ni +3.53 meV. In such a sum each counts as positive where it favours this order. In the model, parallel spins lie 7.1 meV per spin above this order, with the structure held.", "Cooled in UppASD, the model ends in a spiral or canted state, 0.28 meV per spin below this order. That gain is 13.7% of the cooled state's energy. In that state the Ni–Ni pairs at 6.09 Å that are parallel in this order have a mean cosine of −0.17, and the Ni–Ni pairs at 6.09 Å that are opposed in this order have a mean cosine of −0.64.", "In a classical Monte Carlo (UppASD) the cooled state orders at 6.6 K, against 16 K in mean field. Since that state isn't the collinear order that was calculated, neither of its temperatures is given as a value. In one direction the order has next to no stiffness, so the Monte Carlo's figure depends much on the shape of the sample that was simulated, and isn't given as a value."]}, "run_times": {"this_property": ["r²SCAN+rVV10 single point, 10 runs (spin-polarised): from 9 s (14 atoms, 36 k-points) to 39 s (28 atoms, 18 k-points) on 16 vCPUs (Intel Xeon), summing to 3.3 min.", "UppASD, classical Heisenberg Monte Carlo temperature scan with the model's ground state (2 spins and 12 couplings per cell, supercells of some thousands of spins): 46 s on 16 vCPUs (AMD EPYC).", "Together these used 65 vCPU-minutes."]}}